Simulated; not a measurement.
{"material": "amorphous SiO₂/largely crystalline HfO₂ with an oxide layer of 75% Pr and 25% Zr", "family": "dipole layers between amorphous silica and largely crystalline hafnia", "design": {"dopant": "Zr", "codopant": "Pr", "share": 75}, "added_cations_1e14_per_cm2": {"Pr": 5.44, "Zr": 1.81}, "method": "Learned potentials made this structure. NEP89 quenched the two films, and PET-MAD relaxed them, and then, with every mass set to 25 u, melted the middle of the stack at 5000 K, held it at 3200 K for 4.5 ps, cooled it to 1400 K in 9 ps and then to 100 K, and relaxed it. r²SCAN in our DFT code at 500 eV (PAW, Γ point, dipole correction) then relaxed it for up to 12 steps, towards 0.12 eV/Å. Atoms tagged 0 stayed where the potentials put them, and those tagged 2 moved as one body. The undoped stacks' and crystalline oxides' values were calculated beforehand in our DFT code, with the same PAW files. A threshold shift is the vacuum step of a blank, which is the same stack with a layer of HfO₂, less this stack's. The learned potential is poor for open 4f shells, so it melted La in place of Pr, and only the DFT relaxation tells the two apart. There Pr is trivalent, with its 4f electrons held in the core, so their levels are left out of the gap.", "check_against_measurements": "This method missed its check: for six elements, differences between mean shifts were 0.32 V off, where 0.25 was allowed and predicting no change gives 0.44. That supports a large change's direction, and not its size. The other quantities are unchecked. No measured shift was compared for Pr. No measured shift was compared for Zr.", "limits": "There is no silicon channel, gate metal or fixed charge, and the layer was put at the interface by hand. The potentials have no explicit long-range electrostatics. PET-MAD's energies favour large dipoles more than r²SCAN's do, so it probably exaggerates differences between layers. The slab's free faces can set its gap. The melt's height is fixed by an assumed volume for each oxide, which the added thickness mostly repeats.", "note": "This is one small glass. Its step scatters from glass to glass by 0.6 to 1.2 V, depending on the layer, so only the mean of many is a prediction. A state's shares are as our DFT code divides it among the atoms, and another division would give other shares.", "caution": "Some of these results are doubtful; see the notes after them.", "zero_of_the_shifts": "The blank only adds HfO₂ to HfO₂, which should shift nothing, yet its vacuum step lies 0.26 ± 0.05 V from that of the stack with no layer, for an unknown cause. So the zero of these shifts is unsure by about that much, and those from the blank were mostly more negative than the measured ones.", "threshold_shift_of_all_cells_V": {"mean": -0.411, "standard_error": 0.062, "cells": 128, "mean_from_the_stack_with_no_layer": -0.146}, "r2SCAN": {"vacuum_step_hafnia_less_silica_eV": -0.8, "slab_gap_eV": 3.994, "highest_filled_state_shares": {"O": 0.95, "Si": 0.0, "Hf": 0.05, "Pr": 0.0, "Zr": 0.0}, "lowest_empty_state_shares": {"O": 0.44, "Si": 0.03, "Hf": 0.12, "Pr": 0.24, "Zr": 0.17}, "threshold_shift_V": -0.496, "largest_force_left_eV_per_angstrom": 0.095, "dopants": {"Pr": {"effective_coordination_number": 4.94, "oxygen_bond_angstrom": 2.383, "share_of_its_oxygens_on_Si": 0.42, "share_of_its_oxygens_on_Hf": 0.5}, "Zr": {"effective_coordination_number": 4.91, "oxygen_bond_angstrom": 2.063, "share_of_its_oxygens_on_Si": 0.5, "share_of_its_oxygens_on_Hf": 0.3}}, "Si_O_Si_bridges": 41, "oxygens_on_one_Si": 14, "O_O_bonds": 0}, "structure_from_the_learned_potentials": {"cell_angstrom": [10.5, 10.5, 29.0], "elements": "O O Si O O O O Si O O O Si O O O Si O Si Si O O O O O O O Si O Si Si O O O Si O O Si O Si O Si O O O O Si O O Si O Si O O O O Si O O Si O O Si Si O O Si Si O Si Si O O O O Hf O O O O O O O O O Hf Hf O Hf Hf O O Hf O Hf O O O Hf O Hf Hf O O O O O O Hf Hf O O O Hf Hf O O Hf O Hf O O Hf O O O Hf O O O O Hf Hf O Hf O O O Hf O O O O Hf Hf Pr Pr Zr O Pr O O Zr Pr O O O O Pr O O O Pr O O O", "tags": "100010011000011001001011001001101010111110011001111100111000010011110011221211122212221211122112112121212221221112121211222212211112221121112121111111111111111111111", "positions_angstrom": [[6.388, 9.155, 9.699], [10.329, 9.98, 5.231], [3.38, 1.358, 5.934], [6.757, 5.049, 8.128], [1.8, 0.932, 14.475], [6.169, 8.656, 5.43], [4.841, 9.188, 7.613], [4.258, 7.165, 14.006], [3.813, 7.507, 12.438], [3.032, 5.545, 5.006], [8.821, 7.913, 5.307], [7.364, 7.682, 5.974], [7.902, 3.769, 6.159], [8.063, 7.228, 10.092], [2.898, 2.414, 10.099], [0.332, 0.782, 6.049], [10.494, 8.426, 7.339], [3.98, 2.073, 8.994], [10.331, 9.633, 8.428], [9.469, 2.91, 8.155], [8.931, 4.756, 10.073], [4.723, 3.605, 8.755], [6.317, 5.101, 10.539], [4.894, 0.773, 9.46], [10.488, 4.592, 6.451], [1.016, 7.548, 5.04], [8.845, 3.196, 9.62], [3.54, 8.05, 5.668], [9.413, 3.357, 6.594], [6.554, 8.368, 15.41], [1.081, 0.836, 11.503], [0.295, 0.471, 7.652], [5.159, 5.842, 13.821], [10.304, 8.426, 5.709], [5.225, 8.438, 14.484], [1.853, 0.997, 5.613], [0.232, 0.71, 14.585], [7.869, 8.82, 14.444], [3.418, 8.908, 11.696], [9.445, 2.28, 10.837], [0.579, 9.774, 11.261], [9.912, 2.078, 5.727], [6.963, 6.157, 5.67], [7.226, 2.854, 9.551], [1.084, 4.758, 8.983], [3.625, 4.202, 5.772], [1.872, 6.428, 7.171], [4.186, 10.177, 12.291], [7.686, 8.425, 9.054], [3.804, 8.86, 10.079], [6.184, 4.072, 9.254], [0.769, 9.422, 9.688], [3.558, 1.579, 7.541], [3.666, 2.724, 5.082], [6.471, 2.429, 12.918], [4.918, 9.648, 9.183], [9.537, 9.706, 11.704], [4.324, 0.111, 5.467], [2.386, 6.914, 5.687], [5.187, 4.408, 6.139], [7.48, 7.823, 7.573], [9.408, 8.519, 15.097], [4.714, 9.126, 6.012], [2.556, 3.998, 6.995], [10.317, 9.625, 14.299], [7.89, 5.786, 10.786], [0.156, 2.108, 11.944], [2.159, 3.056, 16.674], [6.7, 4.818, 6.516], [1.29, 4.928, 7.407], [7.824, 5.648, 12.365], [8.787, 9.608, 8.929], [6.468, 5.717, 23.93], [1.218, 8.471, 22.17], [4.617, 5.91, 19.856], [1.21, 5.743, 21.978], [4.882, 4.68, 18.225], [3.117, 6.842, 15.07], [9.58, 6.947, 15.127], [4.722, 8.472, 22.158], [4.721, 0.497, 21.973], [6.469, 0.466, 23.926], [9.452, 9.131, 16.62], [2.966, 5.718, 23.924], [9.971, 9.59, 22.467], [8.216, 1.754, 23.562], [2.948, 4.706, 20.382], [8.217, 7.002, 23.56], [1.398, 0.812, 19.899], [10.202, 1.892, 19.704], [8.21, 2.021, 17.941], [4.718, 1.755, 23.556], [4.717, 3.221, 22.167], [4.738, 0.732, 19.909], [6.565, 4.51, 20.285], [9.968, 8.155, 23.994], [4.527, 10.075, 18.288], [8.419, 1.001, 19.908], [6.466, 8.158, 23.982], [6.381, 8.531, 18.656], [4.718, 7.007, 23.551], [3.086, 1.8, 19.442], [6.466, 2.908, 23.991], [9.719, 4.229, 15.813], [1.214, 3.218, 22.167], [9.965, 5.713, 23.93], [8.224, 8.467, 22.169], [9.927, 8.603, 18.704], [9.963, 4.337, 22.46], [9.965, 2.906, 23.987], [10.054, 1.169, 15.989], [9.96, 7.155, 20.117], [8.255, 5.944, 19.822], [2.965, 4.339, 22.46], [10.05, 9.906, 20.303], [2.971, 8.157, 23.981], [2.958, 8.65, 18.765], [9.971, 0.465, 23.939], [8.281, 0.397, 16.712], [6.399, 7.014, 20.026], [2.966, 2.907, 23.987], [2.971, 9.59, 22.456], [8.224, 0.492, 21.982], [4.719, 5.742, 21.974], [9.927, 4.659, 20.226], [1.216, 1.754, 23.559], [2.972, 0.466, 23.924], [4.304, 2.154, 14.672], [6.448, 1.866, 19.815], [6.278, 9.741, 20.304], [6.5, 3.462, 18.465], [6.468, 4.339, 22.461], [8.214, 3.214, 22.167], [1.215, 7.004, 23.558], [8.193, 10.042, 18.599], [1.328, 5.156, 18.085], [8.215, 5.742, 21.978], [1.223, 5.994, 19.871], [6.939, 4.254, 14.853], [2.977, 9.867, 20.399], [1.214, 0.496, 21.978], [2.958, 7.185, 20.147], [6.475, 9.59, 22.456], [6.197, 2.426, 15.044], [7.79, 0.276, 12.672], [3.358, 1.764, 12.606], [6.069, 4.499, 12.744], [8.212, 7.509, 18.405], [10.452, 3.342, 17.677], [1.146, 3.34, 12.136], [9.913, 1.555, 13.331], [8.283, 5.474, 15.86], [3.196, 1.21, 16.567], [4.276, 3.956, 11.967], [6.782, 6.932, 16.04], [4.588, 7.476, 18.25], [1.53, 10.28, 18.208], [3.088, 5.138, 16.652], [7.464, 0.905, 14.929], [5.644, 2.313, 16.993], [1.786, 8.902, 11.905], [2.451, 4.652, 10.723], [7.973, 4.825, 17.95], [6.61, 9.456, 16.635], [1.214, 7.715, 18.342]]}, "structure_after_r2SCAN": {"cell_angstrom": [10.5, 10.5, 29.0], "elements": "O O Si O O O O Si O O O Si O O O Si O Si Si O O O O O O O Si O Si Si O O O Si O O Si O Si O Si O O O O Si O O Si O Si O O O O Si O O Si O O Si Si O O Si Si O Si Si O O O O Hf O O O O O O O O O Hf Hf O Hf Hf O O Hf O Hf O O O Hf O Hf Hf O O O O O O Hf Hf O O O Hf Hf O O Hf O Hf O O Hf O O O Hf O O O O Hf Hf O Hf O O O Hf O O O O Hf Hf Pr Pr Zr O Pr O O Zr Pr O O O O Pr O O O Pr O O O", "tags": "100010011000011001001011001001101010111110011001111100111000010011110011221211122212221211122112112121212221221112121211222212211112221121112121111111111111111111111", "positions_angstrom": [[6.393, 9.149, 9.688], [10.329, 9.98, 5.231], [3.38, 1.358, 5.934], [6.757, 5.049, 8.128], [1.899, 1.005, 14.455], [6.169, 8.656, 5.43], [4.841, 9.188, 7.613], [4.336, 7.264, 14.001], [3.879, 7.613, 12.446], [3.032, 5.545, 5.006], [8.821, 7.913, 5.307], [7.364, 7.682, 5.974], [7.902, 3.769, 6.159], [8.083, 7.241, 10.078], [2.939, 2.401, 10.12], [0.332, 0.782, 6.049], [10.494, 8.426, 7.339], [3.999, 2.072, 8.991], [10.331, 9.633, 8.428], [9.469, 2.91, 8.155], [8.927, 4.77, 10.065], [4.723, 3.605, 8.755], [6.327, 5.119, 10.533], [4.941, 0.785, 9.421], [10.488, 4.592, 6.451], [1.016, 7.548, 5.04], [8.847, 3.212, 9.615], [3.54, 8.05, 5.668], [9.413, 3.357, 6.594], [6.66, 8.447, 15.365], [1.117, 0.876, 11.472], [0.295, 0.471, 7.652], [5.207, 5.924, 13.806], [10.304, 8.426, 5.709], [5.322, 8.535, 14.456], [1.853, 0.997, 5.613], [0.33, 0.781, 14.565], [7.964, 8.903, 14.386], [3.453, 8.988, 11.688], [9.464, 2.306, 10.831], [0.607, 9.81, 11.248], [9.912, 2.078, 5.727], [6.963, 6.157, 5.67], [7.231, 2.863, 9.544], [1.072, 4.753, 8.97], [3.625, 4.202, 5.772], [1.872, 6.428, 7.171], [4.221, 10.277, 12.23], [7.695, 8.436, 9.047], [3.808, 8.893, 10.065], [6.183, 4.078, 9.261], [0.785, 9.423, 9.678], [3.558, 1.579, 7.541], [3.666, 2.724, 5.082], [6.594, 2.488, 12.906], [4.934, 9.66, 9.175], [9.576, 9.745, 11.681], [4.324, 0.111, 5.467], [2.386, 6.914, 5.687], [5.187, 4.408, 6.139], [7.48, 7.823, 7.573], [9.506, 8.593, 15.038], [4.714, 9.126, 6.012], [2.556, 3.998, 6.995], [10.419, 9.707, 14.258], [7.898, 5.806, 10.778], [0.186, 2.137, 11.918], [2.244, 3.142, 16.62], [6.7, 4.818, 6.516], [1.29, 4.928, 7.407], [7.843, 5.692, 12.358], [8.785, 9.625, 8.912], [6.633, 5.807, 23.84], [1.383, 8.561, 22.08], [4.754, 6.0, 19.773], [1.374, 5.833, 21.889], [5.036, 4.766, 18.139], [3.202, 6.972, 15.079], [9.665, 7.02, 15.043], [4.887, 8.562, 22.068], [4.885, 0.587, 21.883], [6.633, 0.556, 23.836], [9.56, 9.203, 16.559], [3.13, 5.808, 23.834], [10.136, 9.68, 22.378], [8.381, 1.844, 23.473], [3.106, 4.801, 20.285], [8.382, 7.092, 23.47], [1.577, 0.907, 19.805], [10.398, 1.987, 19.561], [8.358, 2.128, 17.888], [4.883, 1.845, 23.467], [4.882, 3.311, 22.078], [4.912, 0.806, 19.821], [6.733, 4.579, 20.197], [10.133, 8.245, 23.905], [4.662, 10.162, 18.185], [8.606, 1.115, 19.836], [6.631, 8.248, 23.892], [6.522, 8.59, 18.581], [4.882, 7.097, 23.462], [3.267, 1.886, 19.352], [6.63, 2.998, 23.902], [9.76, 4.264, 15.672], [1.379, 3.308, 22.077], [10.13, 5.803, 23.84], [8.389, 8.557, 22.08], [10.049, 8.685, 18.644], [10.128, 4.427, 22.37], [10.129, 2.996, 23.898], [10.181, 1.248, 15.972], [10.097, 7.255, 20.055], [8.407, 6.022, 19.735], [3.129, 4.429, 22.37], [10.229, 10.018, 20.212], [3.136, 8.247, 23.891], [3.108, 8.738, 18.671], [10.136, 0.555, 23.849], [8.411, 0.487, 16.683], [6.55, 7.083, 19.946], [3.13, 2.997, 23.897], [3.136, 9.68, 22.366], [8.388, 0.582, 21.892], [4.884, 5.832, 21.885], [10.088, 4.748, 20.129], [1.381, 1.844, 23.469], [3.137, 0.556, 23.834], [4.403, 2.169, 14.648], [6.612, 1.942, 19.753], [6.402, 9.802, 20.212], [6.651, 3.542, 18.407], [6.633, 4.429, 22.372], [8.379, 3.304, 22.078], [1.38, 7.094, 23.469], [8.34, 10.133, 18.561], [1.462, 5.287, 17.995], [8.38, 5.832, 21.888], [1.365, 6.099, 19.786], [6.944, 4.318, 14.86], [3.135, 9.952, 20.305], [1.378, 0.586, 21.888], [3.105, 7.283, 20.06], [6.639, 9.68, 22.367], [6.275, 2.471, 15.03], [7.858, 0.374, 12.701], [3.341, 1.818, 12.638], [6.104, 4.542, 12.757], [8.356, 7.581, 18.325], [10.592, 3.456, 17.575], [1.184, 3.36, 12.131], [9.977, 1.609, 13.322], [8.375, 5.534, 15.775], [3.335, 1.274, 16.583], [4.322, 3.967, 11.999], [6.876, 7.011, 15.988], [4.73, 7.546, 18.172], [1.736, 10.407, 18.088], [3.249, 5.195, 16.603], [7.573, 0.979, 14.93], [5.743, 2.33, 16.983], [1.826, 8.971, 11.91], [2.469, 4.626, 10.726], [8.124, 4.904, 17.866], [6.749, 9.527, 16.591], [1.342, 7.836, 18.287]]}, "notes_on_the_results": {"known_limit": "Where our DFT code holds a lanthanide's 4f shell in the core, it uses pslibrary's PAW files with an added f projector. That projector was set by agreement with VASP, so a repeat in VASP isn't wholly independent. "}, "run_times": ["melt and quench of 2 cells with the learned potential PET-MAD, 64 runs (165 atoms): 2,134 to 5,197 s each on 4 vCPUs (AMD EPYC, Intel Xeon).", "r²SCAN relaxation in our DFT code, 128 runs (165 atoms): 143 to 984 s each on 16 vCPUs (AMD EPYC, Intel Xeon).", "HSE06 single point in our DFT code, 4 runs (165 atoms): 661 to 1,002 s each on 16 vCPUs (AMD EPYC, Intel Xeon)."]}